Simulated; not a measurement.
{"formula": "C11H16Ag4I4N4", "space_group": "P2/c", "property": "band gap under pressure", "method": {"name": "r²SCAN+rVV10, from cells of slightly less and more volume with the shape and atoms relaxed, at 0 K", "program": "dft", "known_error": "In our tests of r²SCAN on nine mostly stiff crystals without moments, the gap's dE/d ln V was on average 1.0 eV from the measured one and its dE/dP 7 meV per GPa, though a soft crystal's error per GPa can be many times that."}, "notes": ["The slopes leave out spin–orbit coupling, which can change them.", "The remaining notes are on the crystal's structure and ground state.", "r²SCAN+rVV10 puts Cu's and Ag's filled d levels too high, so such a compound's gap is typically 0.6 to 1.1 eV too narrow, and can close.", "With spin–orbit coupling a gap in r²SCAN+rVV10 is usually too narrow, so it needn't be nearer the real one than the gap without."], "caution": "Some of these results are doubtful; see the notes after them.", "values": {"gap_slope_with_pressure_meV_per_GPa": null, "gap_slope_with_log_volume_eV": null, "least_direct_gap_slope_with_log_volume_eV": null, "hydrostatic_bulk_modulus_GPa": null}, "structure": {"cell": {"a": 12.886, "b": 4.441, "c": 21.128, "beta": 119.49}, "sites": [["Ag", "4g", 0.3494, 0.0126, 0.1075], ["Ag", "4g", 0.3629, 0.4729, 0.7035], ["C", "2e", 0, 0.7615, 0.25], ["C", "4g", 0.087, 0.4347, 0.8129], ["C", "4g", 0.1031, 0.4313, 0.9634], ["C", "4g", 0.1795, 0.2562, 0.9427], ["C", "4g", 0.2558, 0.0693, 0.8771], ["C", "4g", 0.3155, 0.0438, 0.446], ["N", "4g", 0.1696, 0.2581, 0.8755], ["N", "4g", 0.2675, 0.0732, 0.9861], ["H", "4g", 0.0086, 0.3807, 0.9282], ["H", "4g", 0.049, 0.0942, 0.7319], ["H", "4g", 0.0394, 0.4144, 0.3306], ["H", "4g", 0.127, 0.3731, 0.0191], ["H", "4g", 0.1158, 0.3264, 0.4612], ["H", "4g", 0.139, 0.4256, 0.296], ["H", "4g", 0.2668, 0.0376, 0.8302], ["H", "4g", 0.3894, 0.1992, 0.4692], ["I", "4g", 0.1971, 0.0329, 0.1669], ["I", "4g", 0.4847, 0.4796, 0.8599]], "relaxed_in": "r²SCAN+rVV10", "starting_structure": "a measured one from the Crystallography Open Database"}, "ground_state": {"method": "r²SCAN+rVV10", "program": "dft", "energy_above_hull_meV_per_atom": 174, "band_gap_eV": 2.84, "band_gap_with_spin_orbit_eV": 2.7, "magnetic_order": "none"}, "notes_on_the_results": {"notes": ["Under pressure the structure rearranges, with atoms moving by up to 0.44 Å, so the numbers that follow may be far off, and don't count as results. With 2% less and more volume (steps of 0.02 in ln V), and the shape and atoms relaxed, the pressure changes by +0.24 and −0.26 GPa, which is a bulk modulus of 12.6 GPa. Each 1% of volume changes a by 1.14%, b by 0.01% and c by 0.03%, and the angles too. The r²SCAN+rVV10 gap changes by −5 meV when squeezed and by −6 meV when stretched. Those make no single slope. The squeezed side alone gives a dE/d ln V of 0.25 eV and the stretched side −0.29, and neither counts as a result. The least direct gap changes by −5 meV when squeezed and by −6 meV when stretched. Those make no single slope. The squeezed side alone gives a dE/d ln V of 0.25 eV and the stretched side −0.29, and neither counts as a result.", "Its elastic constants didn't settle whether the structure is mechanically stable, and these results are for it with its symmetry kept.", "The remaining notes are on the crystal's structure and ground state.", "The ground state's band edges weren't searched for again with spin–orbit coupling, so its gap with that may be too wide."]}, "run_times": {"this_property": ["r²SCAN+rVV10 relaxation in a fixed cell, 9 runs (78 atoms, 42 k-points): from 41 s (1 step) to 4.6 min (8 steps) on 16 vCPUs (Intel Xeon), summing to 27 min.", "r²SCAN+rVV10 single point with band energies, 3 runs (78 atoms, 15 k-points, bands at 24 k-points): 21 to 81 s each on 16 vCPUs (Intel Xeon), summing to 2.4 min.", "Together these used 7.9 vCPU-hours."]}}